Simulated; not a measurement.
{"formula": "MnCo5Al6", "space_group": "Cmmm", "property": "surface energy and work function", "of": {"face": "(0 0 1)", "terminations": ["3 Al, with 3 Co at 1.41 Å beneath it as cut", "MnCo2, with 3 Al at 1.52 Å beneath it as cut"]}, "method": {"name": "r²SCAN on a slab", "program": "dft", "known_error": "In our r²SCAN tests on four faces of Fe and Ni, work functions were 0.25 to 1.0 eV too low, and Fe's mean surface energy matched measurement; other magnets' are untested."}, "notes": ["The slab was started in the crystal's magnetic order, and no other was tried at the face.", "The surface stress is rough: in our test on one face of a metal, it went from 0.8 to 1.9 N/m with the mesh and the thickness.", "The moments are sizes, for each element's outermost atoms, however deep those lie. Each is within a sphere whose radius is about 0.4 of its atom's shortest bond, so a change in that bond at the face changes the value by that alone.", "The slab's two sides differ, so its energy and stress are their means, and any pair of numbers is in the order of the terminations.", "The slab is bare and stoichiometric. A learned potential (PET-OMat) chose its cut and starting positions, from which r²SCAN relaxed it, with its middle held. A reconstruction may have been missed, and no other thickness was tried.", "The remaining notes are on the crystal's structure and ground state.", "r²SCAN puts the magnetic metals Cr, Fe and Co too low in energy beside many of their compounds, so one that has been made can seem unstable, most of all where that element is among its competing phases.", "r²SCAN can give a metal moments that are too large, or that the real one lacks, and can choose the wrong order."], "caution": "Some of these results are doubtful; see the notes after them.", "values": {"mean_surface_energy_J_per_m2": 2.26, "work_function_eV": [3.49, 3.75], "mean_tensile_surface_stress_averaged_over_directions_N_per_m": 1.6, "outer_atoms_move_out_from_slab_middle_A": [{"Al": -0.06}, {"Mn": 0.39, "Co": -0.05}], "moment_within_spheres_of_topmost_atoms_μB": [{"Co": {"least": 0.42, "greatest": 0.98}, "Mn": 3.08}, {"Co": 1.59, "Mn": 4.23}], "their_moment_within_spheres_in_the_crystal_μB": [{"Co": {"least": 0.14, "greatest": 0.81}, "Mn": 3.14}, {"Co": 0.2, "Mn": 3.14}]}, "structure": {"cell": {"a": 4.011, "b": 12.053, "c": 5.843}, "sites": [["Mn", "2a", 0, 0, 0], ["Co", "2d", 0, 0, 0.5], ["Co", "4i", 0, 0.3372, 0], ["Co", "4j", 0, 0.334, 0.5], ["Al", "4l", 0, 0.5, 0.2656], ["Al", "8n", 0, 0.1712, 0.2563]], "relaxed_in": "r²SCAN", "starting_structure": "a calculated one from the Alexandria database", "slab": {"atoms": 24, "thickness_A": 11.7, "surface_cell": {"a": 4.01, "b": 6.35, "gamma": 108.4}}}, "ground_state": {"method": "r²SCAN", "program": "dft", "energy_above_hull_meV_per_atom": 32, "magnetic_order": "ferrimagnetic"}, "notes_on_the_results": {"notes": ["The final run leaves forces of up to 0.79 eV/Å, so the slab isn't fully relaxed.", "The final run lies 0.08 J/m² below the end of the relaxation, so it may be in another state of its spins or orbitals, in which the atoms weren't relaxed.", "The cut breaks 33.1 Co–Al (2.50 Å), 16.5 Mn–Al (2.54 to 2.55 Å), 4.1 Co–Co (2.92 Å) and 4.1 Mn–Co (2.92 Å) bonds per nm², for the two new faces together.", "Another cut of this face gives 2.55 J/m²."]}, "run_times": {"this_property": ["The learned potential PET-OMat, first guess at the structure, which DFT may not use (12 atoms): 11 s on 4 vCPUs (AMD EPYC).", "The learned potential PET-OMat, screening and relaxations of candidate slabs, 4 runs: from 33 s (at most 96 atoms, 1 face) to 2.4 min (at most 96 atoms, 13 faces) on 16 vCPUs (AMD EPYC), summing to 5.0 min.", "r²SCAN relaxation in a fixed cell, 4 runs (spin-polarised, cell with vacuum): from 44 s (24 atoms, 63 k-points, 5 steps) to 2.1 min (72 atoms, 21 k-points, 6 steps) on 16 vCPUs (AMD EPYC), summing to 5.6 min.", "r²SCAN single point, 8 runs (spin-polarised): from 35 s (12 atoms, 2,352 k-points) to 3.1 min (72 atoms, 50 k-points, cell with vacuum) on 16 vCPUs (AMD EPYC), summing to 12 min.", "Together these used 6.0 vCPU-hours.", "These runs were for 4 cuts of its faces together."]}}